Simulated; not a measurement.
{"formula": "K4Pa3USe8", "space_group": "R-3m", "property": "relaxed structure and formation energy", "method": {"name": "r²SCAN+rVV10", "program": "dft", "known_error": "On compounds of Pa to Cm in our tests, with or without rVV10, it missed over 50 measured formation enthalpies by 0.07 to 0.08 eV per atom and 147 volumes by 2.2% on average. Its competing phases and elements may have used any of our builds. Put on one zero, their energies agreed within 0.13 meV per atom in nine of ten, but about one magnetic run in fifty ended in another state."}, "notes": ["A learned potential took the relaxation's first steps, and DFT finished it. No distortion of lower symmetry was looked for, except any that an order of spins or orbitals brings, so the crystal may be unstable against one.", "The values with spin–orbit coupling rest on a further run, with no atom moved and the spins started along c. All the others leave it out. With Pa to Cm we haven't tested the coupling's effect on the formation energy against measurement, and it can differ much between functionals and between programs.", "The hull is built from a list of measured and predicted phases of these elements, in the same method. Most of those were relaxed by a learned potential and then loosely by DFT, which in a few left the potential's cell as it was.", "In our tests the cohesive energies of Th to Cm missed by up to 1 eV per atom.", "A label such as K1 counts that element's sites, in the structure's order.", "The formation energy is relative to bcc K, tetragonal Pa, α-U and trigonal Se.", "Our list of phases has no other structure of this formula, so none was compared.", "Few compounds of Pa have been made, so a missing competing phase is likelier than usual.", "A partly filled 5f shell has several states in r²SCAN, and a calculation can end in one that is up to 0.1 eV per atom above the lowest, with another gap and another ranking of the magnetic orders.", "The moments on protactinium and uranium are the spins alone, without the orbital moment, which opposes the spin and is usually as large or larger. The real moments on protactinium and uranium, and their order, may be quite different, or they may vanish.", "Protactinium and uranium have no stable isotopes, so this crystal is radioactive.", "r²SCAN+rVV10 can give a metal moments that are too large, or that the real one lacks, and can choose the wrong order."], "caution": "Some of these results are doubtful; see the notes after them.", "values": {"formation_energy_eV_per_atom": -1.578, "energy_above_hull_meV_per_atom": 19, "cohesive_energy_eV_per_atom": 4.82, "band_gap_eV": 0.0, "states_at_fermi_level_per_eV_per_atom": 0.37, "unenhanced_sommerfeld_coefficient_mJ_per_K2_per_mol_of_atoms": 0.86, "density_g_per_cm3": 6.13, "volume_Å3_per_atom": 29.1, "magnetic_order": "antiferromagnetic", "kind_of_order_is_decided_in_this_method": true, "net_moment_μB_per_formula_unit": 0.0, "formation_energy_with_spin_orbit_eV_per_atom": -1.567, "band_gap_with_spin_orbit_eV": 0.0, "states_at_fermi_level_with_spin_orbit_per_eV_per_atom": 0.54, "dimensions_of_bonding": 3, "is_polar": false, "nearest_neighbours_Å": {"Pa–Se": 2.93, "U–Se": 2.94, "K–Se": 3.25}, "neighbours": {"K1": "6 Se at 3.25 Å [KSe₆ octahedron, angles 79 to 101°]", "K2": "6 Se (2 at 3.25 and 4 at 3.26 Å) [KSe₆ octahedron, angles 80 to 100°]", "Pa": "6 Se (4 at 2.93 and 2 at 2.94 Å) [PaSe₆ octahedron]", "U": "6 Se at 2.94 Å [USe₆ octahedron]", "Se1": "3 Pa at 2.94 Å and 3 K at 3.25 Å", "Se2": "2 Pa at 2.93 Å, 1 U at 2.94 Å and 3 K (1 at 3.25 and 2 at 3.26 Å)"}, "lowest_mixture_of_other_formulas": [{"formula": "K2PaSe3", "space_group": "C2/m", "share_of_atoms": 0.562, "formation_energy_eV_per_atom": -1.662, "structure_is_from": "Alexandria"}, {"formula": "KUSe2", "space_group": "R-3m", "share_of_atoms": 0.25, "formation_energy_eV_per_atom": -1.63, "structure_is_from": "Alexandria"}, {"formula": "PaSe", "space_group": "C2/m", "share_of_atoms": 0.188, "formation_energy_eV_per_atom": -1.358, "structure_is_by_analogy": true}], "energy_above_that_mixture_meV_per_atom": 19}, "structure": {"cell": {"a": 8.33, "c": 23.249}, "sites": [["K", "3a", 0, 0, 0], ["K", "9e", 0.5, 0, 0], ["Pa", "9d", 0.5, 0, 0.5], ["U", "3b", 0, 0, 0.5], ["Se", "6c", 0, 0, 0.2392], ["Se", "18h", 0.1657, 0.8343, 0.0945]], "relaxed_in": "r²SCAN+rVV10", "before_relaxation": {"source": "a calculated one from the Alexandria database", "space_group": "R-3m", "cell": {"a": 8.309, "c": 23.681}, "sites": [["K", "3a", 0, 0, 0], ["K", "9e", 0.5, 0, 0], ["Pa", "9d", 0.5, 0, 0.5], ["U", "3b", 0, 0, 0.5], ["Se", "6c", 0, 0, 0.2379], ["Se", "18h", 0.1658, 0.8342, 0.0959]]}}, "notes_on_the_results": {"notes": ["The states at the Fermi level are averaged over about 0.1 eV. Its bands overlap so little that this average may be what gives it most of them, so they and the Sommerfeld coefficient are only rough.", "Through its 6 Se, Pa shares edges with 4 Pa and 2 U. Through its 6 Se, U shares edges with 6 Pa. That count leaves out K.", "Any gap is under 0.05 eV, as the valence and conduction bands touch or nearly do. r²SCAN puts the filled 5f levels of protactinium and uranium too high and the empty ones too low, which can close a gap.", "Spin–orbit coupling's change in the states at the Fermi level is so large that it may come from a sharp peak in the density of states, and is then unreliable."]}, "run_times": {"relaxation_and_ground_state": ["The learned potential PET-OMat, first guess at the structure, which DFT may not use (16 atoms): 7 s on 4 vCPUs (AMD EPYC).", "r²SCAN+rVV10 single point (16 atoms, 25 k-points, spin-polarised): 3.8 min on 4 vCPUs (Intel Xeon).", "r²SCAN+rVV10 single point, 15 runs (spin-polarised): from 40 s (16 atoms, 100 k-points, light settings) to 40 min (16 atoms, 8×8×8 k-mesh) on 16 vCPUs, summing to 3.1 h.", "r²SCAN+rVV10 relaxation (16 atoms, 108 k-points, spin-polarised, 6 steps): 3.7 min on 16 vCPUs (Intel Xeon).", "r²SCAN+rVV10 single point (16 atoms, 100 k-points, light settings): 27 s on 4 vCPUs (Intel Xeon).", "r²SCAN+rVV10 single point with band energies (32 atoms, 256 k-points, bands at 35 k-points, spin-polarised): 21 min on 16 vCPUs (Intel Xeon).", "r²SCAN+rVV10 single point with density of states (32 atoms, 25 k-points, 200-point k-mesh for the density of states, spin-polarised): 5.3 min on 16 vCPUs (Intel Xeon).", "r²SCAN+rVV10+SOC single point with density of states (32 atoms, 25 k-points, 200-point k-mesh for the density of states): 43 min on 16 vCPUs (Intel Xeon).", "Together these used 70 vCPU-hours."]}}